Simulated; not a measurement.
{"formula": "Mg2NiPd9", "space_group": "P4/mmm", "property": "magnetic ground state among collinear orders", "method": {"name": "r²SCAN", "program": "dft", "known_error": "On metals of V to Ni other than oxides and halides in our tests, it told rightly whether a magnet has a net moment or is an antiferromagnet in 82 of 96, made strong magnets' net moments 14% too large on average, and gave moments to 13 of 22 that have no magnetic order. Its competing phases and elements may have used any of our builds. Put on one zero, their energies agreed within 0.13 meV per atom in nine of ten, but about one magnetic run in fifty ended in another state."}, "notes": ["The moments are spins alone, and a site's is that within a sphere whose radius is about 0.4 of its atom's shortest bond.", "A label such as Pd1 counts that element's sites, in the structure's order.", "Moments that are too large can reverse the polarisation's sign, as they do in iron.", "In our tests r²SCAN made most magnetic metals' net moments too large, a few by over half. A weak moment can be several times too large, and even a large one may not be real."], "caution": "Some of these results are doubtful; see the notes after them.", "structure": {"cell": {"a": 3.896, "c": 11.706}, "sites": [["Mg", "2g", 0, 0, 0.3309], ["Ni", "1a", 0, 0, 0], ["Pd", "1c", 0.5, 0.5, 0], ["Pd", "2e", 0, 0.5, 0.5], ["Pd", "2h", 0.5, 0.5, 0.3296], ["Pd", "4i", 0, 0.5, 0.1595]], "relaxed_in": "r²SCAN", "starting_structure": "a calculated one from the Alexandria database"}, "values": {"magnetic_order": "ferromagnetic", "kind_of_order_is_decided_in_this_method": false, "net_moment_μB_per_formula_unit": 2.2, "magnetisation_T": 0.14, "site_moments_μB": {"Ni": 1.12, "Pd1": 0.23, "Pd2": 0.06, "Pd3": 0.08, "Pd4": 0.19}, "spin_polarisation_at_fermi_level_percent": -20, "list_of_orders": [{"order": "spins opposed in none of the Ni–Ni pairs at 3.89 Å and all at 11.74 Å", "energy_meV_per_magnetic_atom": -0.4}, {"order": "parallel spins", "energy_meV_per_magnetic_atom": 0}, {"order": "spins opposed in all of the Ni–Ni pairs at 3.89 Å and none at 11.74 Å", "energy_meV_per_magnetic_atom": 25}, {"order": "spins opposed in all of the Ni–Ni pairs at 3.89 Å and all at 11.74 Å", "energy_meV_per_magnetic_atom": 29}]}, "ground_state": {"method": "r²SCAN", "program": "dft", "energy_above_hull_meV_per_atom": 28}, "notes_on_the_results": {"notes": ["By their coarse meshes of k-points, the list's energies can be several meV off.", "The polarisation is averaged over about 0.1 eV, and is negative since it favours the minority spin.", "The magnetic order is undecided, since the lowest states are too close to rank with confidence. One of them has opposed spins and no net moment, and the values are for another.", "This is the lowest state found from ten collinear starts. The list's distances and energies, per Ni, are from rougher runs with fewer k-points, on the structure relaxed from parallel spins. With the two compared states relaxed and with the full k-points, the best other state lies 1.6 meV per Ni higher. The list leaves out further states, from +31 up.", "In its magnetic order, a distortion shifts atoms by up to 0.02 Å, which is averaged out in the structure that is given.", "The search for the ground state has two passes, and its times and messages cover both. That descent is used where it ends clearly lower. The competing phases had no such descent, so a magnetic one may have a lower state too, which would raise the crystal against it. Other runs, those with parallel spins too, may have ended in higher fillings of the orbitals with no warning, so the differences between the magnetic orders can be off either way.", "The filling of the orbitals can lower the symmetry, and so split sites and k-points that would be equivalent. The space group, polarity and names of k-points here are those of the structure with any slight distortion averaged out. To within 0.01 Å, the relaxed atoms themselves have the space group P2/m."]}}